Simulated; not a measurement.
{"formula": "Cu2HgI4", "space_group": "P-42m", "property": "dielectric response", "method": {"name": "r²SCAN perturbation theory for the field, and r²SCAN+rVV10 finite displacements for the vibrations, at 0 K", "program": "dft", "known_error": "In our tests against measurements, in r²SCAN, electronic permittivities over 5, in transition metals' compounds, were typically 16% too high (12 crystals), and static ones under 20 in those compounds were 13% off (10, mostly measured at room temperature)."}, "notes": ["In our tests on crystals that have gaps under 1.5 eV and no Pb or Bi, the electronic permittivity was up to 40% off.", "Our six compounds of Cu had electronic permittivities 15 to 38% too high.", "The indices and the reflectance, at normal incidence, hold well below the gap and above the vibrations, and the polarisability is by Clausius and Mossotti's relation. A single permittivity is a mean over directions, and the single index and the reflectance follow from the mean electronic permittivity. The principal indices are listed lowest first, and the birefringence is their spread.", "Tensors have x along a and y in the plane of a and b, and a Born tensor is that of the atom at its site's listed position, with a row for each direction of the field.", "The listed frequencies are harmonic, at Γ and transverse, with each degenerate set given once. Stability away from Γ wasn't calculated.", "The static permittivity is for a cell that keeps its shape, so it leaves out any part from a piezoelectric strain.", "The values leave out spin–orbit coupling.", "The remaining notes are on the crystal's structure and ground state.", "r²SCAN binds monovalent Cu in halides too weakly against divalent Cu and the metal, by 0.3 to 0.5 eV for each Cu atom in our tests against measurement. So it makes the real CuCl, CuBr and CuI unstable, and halides with less Cu too stable.", "r²SCAN+rVV10 puts Cu's and Ag's filled d levels too high, so such a compound's gap is typically 1 to 2 eV too narrow, and can close.", "With spin–orbit coupling a gap in r²SCAN+rVV10 is usually too narrow, so it needn't be nearer the real one than the gap without."], "caution": "Some of these results are doubtful; see the notes after them.", "structure": {"cell": {"a": 6.037, "c": 6.227}, "sites": [["Cu", "2e", 0.5, 0, 0], ["Hg", "1b", 0.5, 0.5, 0.5], ["I", "4n", 0.2308, 0.2308, 0.2371]], "relaxed_in": "r²SCAN+rVV10", "starting_structure": "a calculated one from the Materials Project"}, "values": {"static_permittivity": 9.6, "electronic_permittivity": 6.58, "ionic_permittivity": 3.01, "refractive_index": 2.57, "principal_refractive_indices": [2.537, 2.537, 2.622], "birefringence": 0.086, "reflectance_below_the_gap": 0.193, "electronic_polarisability_Å3_per_formula_unit": 35.2, "static_permittivity_tensor": [[9.34, 0, 0], [0, 9.34, 0], [0, 0, 10.1]], "electronic_permittivity_tensor": [[6.43, 0, 0], [0, 6.43, 0], [0, 0, 6.88]], "born_charges_e": [{"site": "Cu", "mean": 1.05, "tensor": [[1.12, 0, 0], [0, 1.12, 0], [0, 0, 0.9]]}, {"site": "Hg", "mean": 2.72, "tensor": [[2.55, 0, 0], [0, 2.55, 0], [0, 0, 3.06]]}, {"site": "I", "mean": -1.2, "tensor": [[-1.2, -0.15, -0.49], [-0.15, -1.2, -0.49], [-0.56, -0.56, -1.21]]}], "infrared_active_frequencies_cm-1": [32, 40, 50, 118, 121, 125, 130, 143], "permittivity_that_each_adds": [0.55, 0.47, 0.2, 0.92, 0.42, 0.24, 0.18, 0.02], "other_optical_frequencies_cm-1": [47, 92, 125, 134, 141], "highest_polar_longitudinal_frequency_cm-1": 144}, "measured": ["Measured on Cu2HgI4 (I-42m): refractive index 2.168 (film, at 1064 nm)."], "ground_state": {"method": "r²SCAN+rVV10", "program": "dft", "energy_above_hull_meV_per_atom": 10, "magnetic_order": "none"}, "notes_on_the_results": {"notes": ["The least direct gap is only 0.66 eV in r²SCAN+rVV10, whose gaps are usually too narrow, so the electronic permittivity and the figures that grow with it may be too large. In our tests r²SCAN's ε∞ was 7% above measurement in GaAs, but 29% in Cu₂O, whose band edge has d states.", "Of the 3.01 that the ions add to the mean permittivity, 0.92 comes from the vibration at 118 cm⁻¹ (kinetic energy 48% I, 30% Hg and 22% Cu), 0.55 from that at 32 cm⁻¹ (42% Hg, 41% I and 18% Cu) and 0.47 from that at 40 cm⁻¹ (53% I and 45% Hg). The polar vibrations' mean frequency, weighted by what each adds and taken over inverse squares, is 54 cm⁻¹.", "The lowest optical vibration's kinetic energy is 42% Hg, 41% I and 18% Cu, and the highest one's 52% Cu and 45% I."]}, "run_times": {"this_property": ["r²SCAN+rVV10 finite-difference Γ-point phonons with their ground state (7 atoms, 180 k-points): 97 s on 16 vCPUs (Intel Xeon).", "r²SCAN DFPT permittivity and Born charges with their ground state (7 atoms, 180 k-points, 8×8×8 k-mesh for the density and further k-points of its own for the field's response): 67 s on 16 vCPUs (Intel Xeon).", "Together these used 44 vCPU-minutes."]}}